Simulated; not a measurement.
{"formula": "Ta3S4", "space_group": "C2/m", "property": "band gap", "method": {"name": "HSE06, without phonons or spin–orbit coupling", "program": "dft", "known_error": "In our tests HSE06 left no gap in two magnets that are measured to have one of about 1 eV or more."}, "notes": ["The calculation keeps the crystal's symmetry, so it could miss a gap that needs orbitals or charges to order, or atoms to pair.", "Spin–orbit coupling, which is left out, can open a gap in a partly filled 4d or 5d shell.", "An atomic sphere holds only a third to three quarters of a 4d or 5d ion's spin.", "The remaining notes are on the crystal's structure and ground state.", "The magnetic orders were compared without spin–orbit coupling, which is strong on Ta, and can change which is lowest."], "caution": "The crystal's structure or ground state is in some doubt; see the notes after the results.", "values": {"band_gap_eV": 0.0, "sizes_of_the_largest_moments_within_atomic_spheres_μB": {"Ta": 0.58}}, "structure": {"cell": {"a": 13.498, "b": 3.268, "c": 6.051, "beta": 113.87}, "sites": [["Ta", "2a", 0, 0, 0], ["Ta", "4i", 0.2586, 0, 0.3195], ["S", "4i", 0.1053, 0, 0.4416], ["S", "4i", 0.3622, 0, 0.0263]], "relaxed_in": "r²SCAN", "starting_structure": "a calculated one from the Alexandria database"}, "ground_state": {"method": "r²SCAN", "program": "dft", "energy_above_hull_meV_per_atom": 85, "band_gap_eV": 0.0, "band_gap_with_spin_orbit_eV": 0.0, "magnetic_order": "antiferromagnetic"}, "notes_on_the_results": {"notes": ["The remaining notes are on the crystal's structure and ground state.", "Another structure of this formula, one built by analogy with a form of Nb₃S₄, in space group P6_3/m, lies 62 meV per atom below the crystal.", "Only some starts reach its moments, and DFT often gives such a metal moments that the real one lacks, so this one's may not be real."]}, "run_times": {"this_property": ["HSE06 single point with band energies, 2 runs (14 atoms, 64 k-points, bands at 9 k-points, spin-polarised): 74 to 85 s each on 16 vCPUs (AMD EPYC).", "PBEsol+U single point, 5 runs (14 atoms, 12 k-points, spin-polarised): 6 to 8 s each on 4 vCPUs (AMD EPYC), summing to 37 s.", "PBEsol+U search for the lowest filling of the orbitals (14 atoms, 12 k-points, spin-polarised, light settings): 18 s on 4 vCPUs (AMD EPYC).", "Together these used 46 vCPU-minutes."]}}